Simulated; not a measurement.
{"formula": "FrCoTaO2F4", "space_group": "C2", "property": "Bader charges", "method": {"name": "r²SCAN+U (U = 2.3 eV on Co), with Bader's analysis of the density", "program": "our DFT code", "known_error": "In our tests on over 100 crystals, our DFT code's and VASP's mean charges of an element differed by 0.01 e in the median, and by about 0.3 e at most, in perchlorates, where our DFT code's match a calculation with all the electrons."}, "notes": ["Sites are numbered by element in the order of the structure's list, and are given only where an element's atoms differ by 0.05 e or more.", "A Bader charge is not an oxidation state: in a salt it's usually smaller, and in an alloy it also counts how the atoms share the space.", "Our own script averages the atoms' charges, and gives any maximum of the density on a bond between two like atoms of a non-metal or metalloid to those atoms.", "The values leave out spin–orbit coupling.", "The remaining notes are on the crystal's structure and ground state.", "Nearly all the compounds of Fr from which the hull is built are copies of like elements' compounds, so a missing competing phase is likelier than usual.", "In our tests on five chlorides and bromides, the gap in r²SCAN with a U was up to 1.5 eV too narrow. We have tested no fluoride, whose gap may be several eV too narrow.", "r²SCAN+U can choose the wrong magnetic order, or give one to a crystal that really has none."], "values": {"mean_charges_e": {"Fr": 0.95, "Co": 1.55, "Ta": 3.08, "O": -1.22, "F": -0.79}, "charges_of_unlike_sites_e": {"O1": -1.27, "O2": -1.25, "O3": -1.17}, "mean_basin_volumes_Å3": {"Fr": 41.6, "Co": 9.2, "Ta": 9.1, "O": 15.7, "F": 14.5}}, "structure": {"cell": {"a": 10.497, "b": 10.764, "c": 7.429, "beta": 134.69}, "sites": [["Fr", "2a", 0, 0, 0], ["Fr", "2b", 0, 0.247, 0.5], ["Co", "4c", 0.2486, 0.3831, 0.2509], ["Ta", "4c", 0.016, 0.6241, 0.2593], ["O", "2a", 0, 0.6913, 0], ["O", "2b", 0, 0.5943, 0.5], ["O", "4c", 0.1755, 0.5039, 0.3684], ["F", "2a", 0, 0.3083, 0], ["F", "2b", 0, 0.9501, 0.5], ["F", "4c", 0.1804, 0.7633, 0.8817], ["F", "4c", 0.1965, 0.7543, 0.4897], ["F", "4c", 0.1989, 0.5192, 0.9958]], "relaxed_in": "r²SCAN+U (U = 2.3 eV on Co)", "starting_structure": "a guess, made by putting other elements into another crystal's structure, with its cell estimated from like compounds, by learned potentials and a fit to DFT's volumes"}, "ground_state": {"method": "r²SCAN+U", "program": "our DFT code", "energy_above_hull_meV_per_atom": 0, "magnetic_order": "antiferromagnetic"}, "run_times": {"this_property": ["Our DFT code, r²SCAN+U single point with Bader charges (36 atoms, 64 k-points, spin-polarised): 86 s on 16 vCPUs (AMD EPYC)."]}}